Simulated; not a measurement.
{"formula": "Ag2GeS3", "space_group": "Cc", "property": "Seebeck coefficient against doping and temperature", "of": {"carriers": "electrons"}, "method": {"name": "Boltzmann equation at a constant relaxation time, on HSE06's bands with spin–orbit coupling, as our own script fitted them to its levels and r²SCAN's", "program": "The DFT code and BoltzTraP2 26.3.1", "known_error": "In our tests on 16 doped crystals with gaps under 1 eV in r²SCAN, it missed 66 measured coefficients by 20 μV/K in the median, and nine in ten by under 70."}, "notes": ["BoltzTraP2 interpolated the bands from 268 k-points that symmetry leaves distinct, and misses further points near the edges by about 1 meV.", "Each mass is that of one parabolic band with as many electrons and the same conductivity or Seebeck coefficient.", "The values without an axis are for grains of all orientations side by side. In so low a symmetry the axes are the conductivity's principal ones, which are found anew at each doping and temperature.", "While one sign of carrier conducts, the coefficient depends on how the relaxation time changes with energy, and not on its length. The second set of values has scattering in proportion to the density of states, which in doped crystals missed measurements by more, nearly always falling short, and sometimes had the wrong sign.", "The highest power factor is sought among the dopings of 10¹⁷ to 10²¹ per cm³ that give the coefficient the carriers' own sign, and leave the Fermi level within 0.5 eV of the gap.", "Doping only moves the Fermi level in the static crystal's bands, which is crude at 10²¹ per cm³. Phonon drag and polarons are left out, and whether the crystal can be so doped or so heated isn't calculated.", "The remaining notes are on the crystal's structure and ground state.", "r²SCAN puts Cu's and Ag's filled d levels too high, so such a compound's gap is typically 0.6 to 1.1 eV too narrow, and can close."], "caution": "Some of these results are doubtful; see the notes after them.", "structure": {"cell": {"a": 6.739, "b": 12.371, "c": 6.639, "beta": 105.44}, "sites": [["Ag", "4a", 0, 0.0971, 0], ["Ag", "4a", 0.0213, 0.2593, 0.5112], ["Ge", "4a", 0.4751, 0.0804, 0.4801], ["S", "4a", 0.1058, 0.4334, 0.3427], ["S", "4a", 0.1252, 0.2753, 0.9027], ["S", "4a", 0.1406, 0.0812, 0.3997]], "relaxed_in": "r²SCAN", "starting_structure": "a calculated one from the Open Quantum Materials Database"}, "values": {"net_doping_per_cm3": [1e+18, 1e+19, 1e+20, 1e+21], "seebeck_coefficient_microvolt_per_K": {"300 K": [-287, -117, -32, null], "600 K": [-379, -192, -64, null], "900 K": [-437, -246, -97, null]}, "seebeck_coefficient_with_scattering_by_density_of_states_microvolt_per_K": {"300 K": [-235, -77, -7, null], "600 K": [-321, -138, -17, null], "900 K": [-373, -182, -32, null]}, "seebeck_coefficient_by_axis_microvolt_per_K": {"best conducting": {"300 K": [-287, -117, -34, null], "600 K": [-380, -194, -69, null], "900 K": [-441, -250, -106, null]}, "second": {"300 K": [-286, -116, -29, null], "600 K": [-376, -189, -57, null], "900 K": [-431, -238, -98, null]}, "third": {"300 K": [-288, -118, -32, null], "600 K": [-380, -193, -65, null], "900 K": [-438, -247, -82, null]}}, "conductivity_over_relaxation_time_1e18_per_ohm_m_s": {"300 K": [0.14, 1.3, 9.3, null], "600 K": [0.12, 1.2, 8.9, null], "900 K": [0.11, 1.1, 8.3, null]}, "conductivity_over_relaxation_time_by_axis_1e18_per_ohm_m_s": {"best conducting": {"300 K": [0.16, 1.5, 12, null], "600 K": [0.15, 1.4, 11, null], "900 K": [0.14, 1.3, 11, null]}, "second": {"300 K": [0.13, 1.2, 8.3, null], "600 K": [0.12, 1.1, 7.9, null], "900 K": [0.1, 0.99, 7.2, null]}, "third": {"300 K": [0.11, 1.1, 8.0, null], "600 K": [0.1, 1.0, 7.7, null], "900 K": [0.095, 0.92, 7.2, null]}}, "undoped_seebeck_coefficient_microvolt_per_K": {"900 K": -697}, "undoped_seebeck_coefficient_with_scattering_by_density_of_states_microvolt_per_K": {"900 K": -825}, "undoped_seebeck_coefficient_by_axis_microvolt_per_K": {"best conducting": {"900 K": -630}, "second": {"900 K": -724}, "third": {"900 K": -771}}, "undoped_conductivity_over_relaxation_time_1e18_per_ohm_m_s": {"900 K": 0.00061}, "undoped_conductivity_over_relaxation_time_by_axis_1e18_per_ohm_m_s": {"best conducting": {"900 K": 0.00076}, "second": {"900 K": 0.00055}, "third": {"900 K": 0.0005}}, "undoped_carriers_of_each_sign_per_cm3": {"900 K": 4900000000000000.0}, "fermi_level_above_the_conduction_band_bottom_eV": {"300 K": [-0.02, 0.07, 0.32, null], "600 K": [-0.1, 0.04, 0.31, null], "900 K": [-0.2, -0.01, 0.28, null]}, "conductivity_mass_in_electron_masses": {"300 K": [0.21, 0.22, 0.3, null], "600 K": [0.23, 0.24, 0.31, null], "900 K": [0.25, 0.26, 0.34, null]}, "seebeck_mass_in_electron_masses": {"300 K": [0.2, 0.2, 0.23, null], "600 K": [0.2, 0.21, 0.24, null], "900 K": [0.21, 0.22, 0.25, null]}, "highest_power_factor_over_relaxation_time_1e10_W_per_m_K2_s": {"300 K": 1.8, "600 K": 4.7, "900 K": 8.3}, "doping_at_that_power_factor_per_cm3": {"300 K": 7e+18, "600 K": 2e+19, "900 K": 4e+19}, "seebeck_coefficient_at_that_power_factor_microvolt_per_K": {"300 K": -136, "600 K": -139, "900 K": -139}, "gap_of_these_bands_eV": 1.54}, "ground_state": {"method": "r²SCAN", "program": "dft", "energy_above_hull_meV_per_atom": 7, "magnetic_order": "none"}, "notes_on_the_results": {"notes": ["The bands are r²SCAN's, corrected by a fit to HSE06's own levels at 38 k-points. Near the edges the fit misses a point that is left out of it by about 2 meV, on average.", "The bands have a gap of 1.54 eV, against a gap of 0.87 eV in r²SCAN with spin–orbit coupling.", "Within 0.3 eV of their bottom, the conduction bands have minima at Γ (one valley).", "The undoped values hang on the gap, and the coefficient above all on the assumption that electrons and holes have the same relaxation time. At 900 K they hold only for a perfect crystal, since a real one's defects can outnumber so few carriers. At 900 K the coefficient can be tens of μV/K off, since the sums count no state over 18 kT from the Fermi level. At 300 and 600 K the gap is too wide for the sums to give them.", "A null Seebeck coefficient at one doping is where the Fermi level would lie over 0.5 eV beyond the gap, which wasn't calculated.", "The remaining notes are on the crystal's structure and ground state.", "Started from a learned potential's guess instead, DFT relaxes the crystal into another form, with space group Cc and 21.77 Å³ per atom, which is 7 meV per atom lower.", "The crystal lies 7 meV per atom above another structure of this formula, one from our own calculations in space group Cc too but with its atoms arranged differently."]}, "run_times": {"this_property": ["r²SCAN+SOC single point with band energies, 8 runs (12 atoms, 80 k-points): from 19 s (bands at 5 k-points) to 57 s (bands at 86 k-points) on 16 vCPUs (AMD EPYC), summing to 4.5 min.", "Gaussian-process model of a hybrid's correction to the bands, 3 runs: 2 s each on 4 vCPUs, summing to 6 s.", "HSE06+SOC single point with band energies, 2 runs (12 atoms, 18 k-points, light settings): 3.6 min (bands at 12 k-points) and 3.7 min (bands at 18 k-points) on 16 vCPUs (AMD EPYC).", "BoltzTraP2, band interpolation and Boltzmann transport (12 atoms, 14 bands, 268 irreducible k-points): 6 s on 4 vCPUs (AMD EPYC).", "BoltzTraP2, band interpolation and search for valleys (12 atoms, 14 bands, 268 irreducible k-points): 3 s on 4 vCPUs (AMD EPYC).", "Together these used 3.2 vCPU-hours."]}}